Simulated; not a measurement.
{"film": "amorphous In–Ga–Sn–Zn oxide (In:Ga:Sn:Zn = 2:1:1:2)", "defect": "an oxygen vacancy", "series": "Oxygen vacancies in amorphous In–Ga–Sn–Zn oxide (In:Ga:Sn:Zn = 2:1:1:2), from site to site", "method": "Plane-wave PAW DFT in our DFT code, at the one k-point (¼, ¼, ¼) and at the film's own fixed lattice. r²SCAN found the structures, with the middle of a smooth cutoff at 330 eV in the searches and then at 540 eV. HSE06, DD-PBE0 and HISS are single points at those structures, at 510 eV. DD-PBE0 has 1/ε∞ = 0.259 of exact exchange, by the film's calculated ε∞, and HISS is a double range-separated hybrid. An even number of electrons was relaxed without spin, and then tested for a lower magnetic state in r²SCAN, but in the hybrids only at saddles with a narrow gap. \"HSE06, relaxed\" is no single point, but has each structure converged again in HSE06. At each charge DFT relaxed starting structures about the site, and for a full shell that stayed there a learned potential proposed more. The lowest form at the site was taken, which needn't be the lowest in the cell. Where hops were searched, it then settled, step by step, into any lower minimum that it reaches with its electrons kept, either over less than 0.2 eV or, if that minimum is no hop away, by a way no higher than its lowest hop. Values are for the settled form unless they say otherwise. A vacancy lies at that O site of the perfect film which is left over when all O are matched to those by the least movement, so it can move while trapped electrons stay on some of the same metals. An ionised one often settles at another site, and its main level then includes that move. Annealing, which wasn't done, would let an ionised one find lower sites and the glass close up further about it, and so raise its levels. Where no other start held two electrons, some moved metals or an O by 1 to 3 Å to make room for them, and how fast such a form arises is unknown. A formation energy has the Fermi level at the conduction edge, counts O from ½O₂ and H from ½H₂ at rest, and has Kumagai and Oba's correction for a charge's images. A level (q/q′) is the Fermi level at which those charges tie. Levels are counted from the same method's conduction edge in the perfect cell, with its atoms at rest, so a negative one is in the gap and a positive one in the band. That edge is at Γ, from a 2×2×2 mesh. Electrons that spread over more than a quarter of the atoms are the band's, and give no value. Atoms' shares and charges, lengths and harmonic wavenumbers are r²SCAN's. A free energy adds the ideal gas and three modes for each atom that comes or goes, and no other change in the film's vibrations or edges. To see whether the glass itself had relaxed, each full shell's form was undone, with any missing O put back in the best of up to 25 holes. A form one hop away wasn't, and may include such a gain. It's the end of one of the lowest few hops, and others may end lower. A metal counts as bonded to O and to H within 2.65 and 2.45 Å for In, 2.35 and 2.2 Å for Ga, 2.6 and 2.35 Å for Sn and 2.5 and 2.25 Å for Zn. A bond to O is broken or made if it passes that by 0.15 Å on both sides. Coordinates are in Å from the O, the vacant site, the H or the middle of two H.", "film's_making": "The film is modelled by 6 cubic and periodic cells of 145 atoms, with no surface and no hydrogen of their own. They're fully oxidised (In at +3, Ga at +3, Sn at +4, Zn at +2), so no cation dopes them, and they have no carriers. A learned potential cooled each from a melt, at 30 K/ps from 1,900 to 700 K, at no pressure. Its cations began mixed at random, and cells so small can't show whether they would separate. 1 more of this film's cells was dropped for beginning to crystallise. r²SCAN relaxed the cells to zero pressure, though a cube keeps a shear stress, mostly of 1 to 2 GPa, and aged them: it put a vacancy (neutral, and +2) or a proton at each O, or a hydride beside each metal atom, relaxed, undid that and relaxed again, and kept forms that were over 0.04 eV lower with no O–O or metal–metal bond. A wider search can still find lower ones. A sputtered or ALD film isn't made so, and its structure may differ.", "known_errors": "A random sample of defects was repeated, across some tens of amorphous oxides of In or Sn with various other cations. At the same structures, 34 r²SCAN levels differed in VASP by 0.03 eV, and 70 formation energies by 0.05 (root mean squares; 2 and 4% of the gap). From each method's conduction edge, 136 levels lay on average 0.53 eV higher in r²SCAN than in the RPA with G₀W₀'s edge, and 0.38 higher in HSE06 (20 and 14% of G₀W₀'s gap). DD-PBE0's and HISS's differed from the RPA's by 2 and 4% of it (root mean squares), though their gaps are 19 and 23% wider. None of those was a one-electron level, or that of a hydroxyl's own search. The following tests are of the same methods in amorphous In–Ga–Zn oxides, and not in this film. At 34 sites r²SCAN's search was repeated with twice the effort and another seed. Of their 60 forms, 49 kept their energy within 0.05 eV. Seven came out lower, by up to 0.4 eV (about 30% of r²SCAN's gap), and four higher, by up to 0.75. Forms in five compositions were relaxed again in cells eight times as large, in r²SCAN at the lower cutoff and with no new search. Some bare vacancies then gave their electrons to the band, and fell by 0.4 to 1.5 eV (30% of r²SCAN's gap or more), so the small cell can hold forms that a film wouldn't. They were all three neutral ones whose filled level lay within 0.3 eV of the conduction edge, three of 13 from there to 0.7, and seven of nine at +1 within 0.6, but none of 13 deeper forms. With electrons kept at the defect, 39 levels moved by 0.05 eV (root mean square; 4% of that gap), and 81 formation energies by 0.06, but 20 others, in which more than five atoms move over 0.5 Å, by 0.18 (15%). Where the ionised vacancy barely stays at its site, how far it settles depends on the search. ", "lab_check": "Nothing that this method gives for defects in this film has been checked against measurements. Against six measured amorphous oxides with Sn or Mg, HSE06's gaps were on average 31% too narrow, and HISS's and DD-PBE0's 12 and 15% off (root mean squares). What follows is of the same method in oxides of In, Ga and Zn alone. We found no measured thermodynamic level or formation energy of this defect in an amorphous film, so those and their trends with composition are unchecked. In crystalline ZnO, each method makes the vacancy deep, with no stable +1 charge, as is observed. Its filled level's depth there was 32% (1.0 eV) less than its absorption peak's energy in HSE06, which misses our bar of 0.8 eV, and 9 to 11% less in DD-PBE0 and HISS. With no bar set, 53 neutral vacancies' filled levels in amorphous InGaZnO₄ were compared with the mean optical depths of states in two sorts of transistor, which were put down to vacancies only by comparison with DFT. On average HSE06's were 17 and 31% too shallow, DD-PBE0's 36 and 13% too deep, and HISS's within 15%. HSE06's gap of amorphous InGaZnO₄ is 21% under measured ones, and DD-PBE0's and HISS's are 8 to 9% over.", "cell": {"atoms": "In20 Ga10 Sn10 Zn20 O85", "side_Å": 12.21, "film's_density_g/cm³": 6.36}, "site": "cell 6, site 81 (InGaZn), an O that was chosen at random, apart from its cell's others", "that_O_in_the_perfect_film": {"its_metals_(and_how_many_O_each_has)": "Ga at 1.84 Å (4 O), Zn at 1.90 Å (4 O), In at 2.15 Å (5 O)", "Bader_charge_e": -1.31, "electron's_potential_energy_over_the_mean_at_O_eV": -0.15, "atoms_within_3.5_Å_xyz": "O 0.00 0.00 0.00; Ga -1.15 0.96 -1.06; Zn 0.45 0.61 1.74; In -0.53 -2.00 -0.59; O -1.39 -0.61 -2.07; O -0.03 1.68 -2.31; O -1.39 0.17 2.59; O 1.57 -0.75 2.40; In 2.05 1.12 -1.86; O -0.43 -2.86 1.36; O -2.75 1.61 -0.56; O 0.96 2.42 1.95; O 1.42 -0.57 -2.98; O 1.16 -2.90 -1.35; Zn -2.04 -1.69 2.20; O 3.39 -0.10 -0.68"}, "cell's_gap_eV": {"r²SCAN": 0.88, "HSE06": 1.97, "DD-PBE0": 2.75, "HISS": 2.88, "HSE06, relaxed": 2.05}, "calculated_static_permittivity_in_the_correction": 14.9, "charges": [{"charge": "+2", "starting_structures": "28, of which 6 went to another place or bonding", "has_settled_at_another_O_site": {"its_metals_(and_how_many_O_each_has)": "Ga at 1.89 Å (4 O), Ga at 1.94 Å (5 O), Ga at 1.98 Å (5 O), In at 2.20 Å (5 O)", "Bader_charge_e": -1.34, "electron's_potential_energy_over_the_mean_at_O_eV": -0.33}, "from_the_chosen_site_Å": 2.57, "film's_change": {"furthest_move": "O by 2.52 Å", "move_over_0.5_Å": "3 O and 2 Ga", "bonds_broken": "1 In–O and 2 Ga–O", "bonds_made": "1 In–O, 2 Ga–O and 2 Zn–O"}, "atoms_within_3.5_Å_xyz": "Ga -1.28 -1.22 -0.96; O -0.62 -1.82 0.67; O 0.08 -0.45 -2.03; In 1.19 -1.24 1.43; Ga 1.43 1.05 -1.81; O 1.54 0.85 1.82; O 1.28 2.34 -0.40; Ga 0.48 2.35 1.24; O -2.74 -0.33 -0.25; O -1.28 2.02 1.46; O 2.72 0.05 -0.88", "formation_energy_eV": {"r²SCAN": 1.89, "HSE06": 2.17, "DD-PBE0": 2.88, "HISS": 3.33, "HSE06, relaxed": 2.29}, "of_which_the_images'_correction_in_r²SCAN_eV": 0.34, "a_lower_form_one_hop_away": {"hop": "the vacancy moves", "barrier_in_r²SCAN_eV": 0.38, "formation_energy_eV": {"r²SCAN": 1.46, "HSE06": 1.76, "DD-PBE0": 2.45, "HISS": 2.76, "HSE06, relaxed": 1.86}}, "formation_energy_at_the_chosen_site,_before_it_settles_eV": {"r²SCAN": 3.67, "HSE06": 3.77, "DD-PBE0": 4.47, "HISS": 4.77, "HSE06, relaxed": 3.87}}, {"charge": "+1", "starting_structures": "4, of which 1 gave electrons to the conduction band", "trapped_electrons": {"of_the_highest_filled_level": "Ga with 3 O has 20% (and gains 0.49 e), Zn with 3 O has 16% (and gains 0.26 e)", "closest_of_those_metals": "Ga–Zn at 2.67 Å, against 3.25 in the perfect film"}, "film's_change": {"furthest_move": "O by 0.75 Å", "move_over_0.5_Å": "1 O and 1 In", "bonds_broken": "1 Ga–O and 1 Zn–O", "bonds_made": "1 Zn–O"}, "trapped_electrons'_Kohn–Sham_level_eV": {"r²SCAN": -0.97, "HSE06": -1.72, "DD-PBE0": -2.47, "HISS": -2.46, "HSE06, relaxed": -1.64}, "formation_energy_eV": {"r²SCAN": 3.77, "HSE06": 3.82, "DD-PBE0": 4.19, "HISS": 4.55, "HSE06, relaxed": 3.88}, "of_which_the_images'_correction_in_r²SCAN_eV": 0.11}, {"charge": "0", "starting_structures": "34", "trapped_electrons": {"of_the_highest_filled_level": "Ga with 3 O has 19% (and gains 0.75 e), Zn with 3 O has 17% (and gains 0.42 e)", "closest_of_those_metals": "Ga–Zn at 2.42 Å, against 3.25 in the perfect film"}, "film's_change": {"furthest_move": "In by 0.71 Å", "move_over_0.5_Å": "1 In and 1 Ga", "bonds_made": "1 In–O"}, "atoms_within_3.5_Å_xyz": "Ga -0.96 0.69 -0.68; Zn 0.28 0.60 1.40; O -1.17 -0.92 -1.77; O -0.05 1.47 -2.15; O 1.49 -0.57 2.31; In -0.71 -2.70 -0.65; O -1.42 0.18 2.60; O -2.68 1.43 -0.63; In 2.12 1.16 -1.97; O 0.92 2.39 1.93; O -0.44 -2.87 1.41; Ga -0.26 -0.10 -3.35; O 1.51 -0.62 -2.97; O 3.37 -0.07 -0.69; Zn -2.08 -1.65 2.24", "trapped_electrons'_Kohn–Sham_level_eV": {"r²SCAN": -0.72, "HSE06": -1.38, "DD-PBE0": -2.12, "HISS": -1.98, "HSE06, relaxed": -1.41}, "formation_energy_eV": {"r²SCAN": 3.27, "HSE06": 3.08, "DD-PBE0": 3.1, "HISS": 3.43, "HSE06, relaxed": 3.09}}], "level_(+2/0)_from_the_conduction_edge_eV": {"r²SCAN": 0.69, "HSE06": 0.45, "DD-PBE0": 0.11, "HISS": 0.05, "HSE06, relaxed": 0.4}, "that_level_with_the_lower_forms_one_hop_away_eV": {"r²SCAN": 0.91, "HSE06": 0.66, "DD-PBE0": 0.33, "HISS": 0.34, "HSE06, relaxed": 0.61}, "stable_charge_at_the_conduction_edge,_before_any_hop": {"r²SCAN": "+2", "HSE06": "+2", "DD-PBE0": "+2", "HISS": "+2", "HSE06, relaxed": "+2"}, "those_methods_agree_on_it": true, "levels_with_every_charge_at_the_chosen_site_eV": {"(+2/0)": {"r²SCAN": -0.2, "HSE06": -0.35, "DD-PBE0": -0.68, "HISS": -0.67, "HSE06, relaxed": -0.39}, "(+2/+1)": {"r²SCAN": 0.1, "HSE06": 0.05, "DD-PBE0": -0.28, "HISS": -0.22, "HSE06, relaxed": 0.0}, "(+1/0)": {"r²SCAN": -0.5, "HSE06": -0.75, "DD-PBE0": -1.09, "HISS": -1.12, "HSE06, relaxed": -0.79}}, "correlation_energy_U_there,_the_second_electron's_level_less_the_first's_eV": {"r²SCAN": -0.59, "HSE06": -0.8, "DD-PBE0": -0.81, "HISS": -0.9, "HSE06, relaxed": -0.79}, "notes": ["At charge +1, the program warns of unconfirmed_state in HSE06, DD-PBE0, HISS and relaxed HSE06."], "note_on_the_runs": "A run of rough relaxations has up to four, with the time of all and the steps of the longest.", "run_times": ["rough r²SCAN relaxations of a search, in our DFT code, 30 runs (144 to 145 atoms): 55 to 1,127 s each on 4 vCPUs (AMD EPYC, Intel Xeon).", "relaxations with a learned potential, and not DFT, 2 runs (144 atoms): 6 s each on one shared H100.", "r²SCAN relaxation and single point, in our DFT code, 5 runs (144 to 145 atoms): 291 to 1,596 s each on 8 vCPUs (AMD EPYC, Intel Xeon).", "single points in HSE06, DD-PBE0, HISS, with the search for lower states, in our DFT code, 5 runs (144 to 145 atoms): 37 to 121 s each on one H100.", "HSE06 relaxation and single point, in our DFT code, 5 runs (144 to 145 atoms): 23 to 57 s each on one H100.", "the molecule O₂ in each method, in our DFT code (2 atoms): 82 s on one H200.", "r²SCAN force constants by finite differences, in our DFT code (145 atoms): 414 s on 8 vCPUs (Intel Xeon).", "single points in r²SCAN, HSE06, DD-PBE0, HISS, with the search for lower states, in our DFT code (145 atoms): 96 s on one H100.", "single points in HSE06, with the search for lower states, in our DFT code (145 atoms): 41 s on one H100."]}